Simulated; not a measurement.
{"series": "XPS lines: the C vacancy in a stack of SiO₂ on 4H-SiC(1-100), by its depth at interface 1, 4H-SiC(1-100) under SiO₂", "what_changes": "its depth. The atom with the hole differs too, as each member says", "about": "These values are gathered from the members' own records, and the series may have further members that aren't given here. A pair of members is compared in the methods that have both. The methods disagree on it if two put it in opposite orders, each by more than any stated margin, and it's otherwise too close to tell if one is within that margin. Signs are counted likewise. A percentage is null where the mean size is within the margin. Agreement between methods doesn't show that they're right.", "quantities": [{"quantity": "the change that the defect makes in an atom's C 1s binding energy, in eV, with the defect in charge −2", "methods_and_checks": ["XPS binding energies by ΔSCF in VASP 6.6.1, with plane waves to 420 eV and PAW potentials, in the screened hybrid HSE06, the meta-GGA r²SCAN and the GGA PBEsol, each self-consistent. A binding energy is the total energy with one core electron taken from one atom, less the ground state's, with the atoms held. The valence electrons relax about the hole. The hole is spherical and has no spin, and the other core electrons are frozen, so there are no multiplets, spin–orbit splittings, satellites or widths. The structures were relaxed beforehand in our DFT code's HSE06. The runs have the one k-point (¼, ¼, ¼). The electron leaves the cell, and the hole's periodic images are removed by this study's own solution of Komsa and Pasquarello's model, with the layers' calculated optical permittivities. That leaves a lone hole at its nearest interface, with the thick layer on each side going on for ever, and with any layer of under 8.5 Å between them as it is. No layer has free carriers. The defect has the lowest form that a search found near its site, from starts that were built by rule or proposed by learned potentials. It's named as it was built, and its bonds show what it became. Only a few of the added and near atoms have a hole. Most near ones were picked for a bond to an added atom or for the largest change of their potential in our DFT code, so they aren't typical. Each charge has the spin that a search for lower electronic states found in our DFT code, and keeps it with the hole. Of the charges that stayed at the defect, those given are up to three that HSE06 has lowest as the Fermi level crosses the gap of 4H-SiC, with the one at its top, and the neutral one of a bare O vacancy. None under −4 was tried, and those over +4 only for some impurities and added protons. The defect's own images are removed by that model too, with static permittivities, and its cell is lined up with the clean stack at the far atoms. Each binding energy is calculated as a difference from the same line in a gas, and put on an absolute scale by the measured C 1s at 290.91 eV in CH₄ (as given in Huang, J. Chem. Theory Comput., 20, 7990, 2024). A shift uses no measured value. The valence edge of 4H-SiC is its bulk's, at the layer's middle in the clean stack, in each functional's own bands, and a crystal's includes spin–orbit coupling. Its distance from this cell's last filled level is our DFT code's, with r²SCAN's for PBEsol. A measurement from the Fermi level is higher by that level's height over the edge. Against measurements, this study's HSE06 values (r²SCAN's at metals) were off on average by 0.32 eV (28.4%) in 55 shifts of atoms at interfaces or defects (with the right sign in 50 of the 51 of 0.3 eV or more), 0.33 eV (12.1%) in 16 shifts between layers (with the right sign in 16 of the 16 of 0.3 eV or more) and 0.42 eV (42% of a typical shift of 1 eV) in 38 lines counted from another element's or from a metal's Fermi level. Our marks are 25% with nine right signs in ten for each of the first two groups, and 0.5 eV for the third. By those, the first misses. Without GeO₂'s values, whose miss led us to change Ge's PAW file, the first group was 0.29 eV (26.6%) off, and the first misses. 49 more measured values have no calculated one. A measured peak's assignment to a bonding is itself often inferred, and some were measured on another shell, as Ga's and Ge's 3d. As a test of the frozen core, HSE06's shifts between gas molecules were set against all-electron ΔSCF in PySCF: C 1s was, on average over 6 shifts, 0.09 eV (2%) off, mostly too large. Each value is one atom's, in one small model, and atoms of one bonding differ by a few tenths of an eV in a glass. The core is frozen but for the hole."], "members": [{"member": "a vacancy of C (built at C93), 5.6 Å into the 4H-SiC from interface 1: C108, 3.0 Å from the defect's centre, with bonds to four Si", "HSE06": -1.47, "r²SCAN": -1.46, "PBEsol": -1.33}, {"member": "a vacancy of C (built at C116), 3.7 Å into the 4H-SiC from interface 1: C136, 3.2 Å from the defect's centre, with bonds to four Si", "HSE06": -1.13, "r²SCAN": -1.1, "PBEsol": -1.02}], "agreement": {"margin": 0.1, "all methods": {"on_each_member's_sign": {"agree": 2, "disagree": 0}, "on_each_pair's_order": {"agree": 1, "disagree": 0}}, "r²SCAN against HSE06": {"on_each_member's_sign": {"agree": 2, "disagree": 0}, "on_each_pair's_order": {"agree": 1, "disagree": 0}, "mean_difference": 0.02, "mean_absolute_difference_as_percent_of_the_mean_size": 1.5, "mean_absolute_difference_in_changes_between_members_as_percent_of_their_mean_size": 5.9}, "PBEsol against HSE06": {"on_each_member's_sign": {"agree": 2, "disagree": 0}, "on_each_pair's_order": {"agree": 1, "disagree": 0}, "mean_difference": 0.125, "mean_absolute_difference_as_percent_of_the_mean_size": 9.6, "mean_absolute_difference_in_changes_between_members_as_percent_of_their_mean_size": 8.8}}}, {"quantity": "the change that the defect makes in an atom's C 1s binding energy, in eV, with the defect in charge +2", "methods_and_checks": ["XPS binding energies by ΔSCF in VASP 6.6.1, with plane waves to 420 eV and PAW potentials, in the screened hybrid HSE06, the meta-GGA r²SCAN and the GGA PBEsol, each self-consistent. A binding energy is the total energy with one core electron taken from one atom, less the ground state's, with the atoms held. The valence electrons relax about the hole. The hole is spherical and has no spin, and the other core electrons are frozen, so there are no multiplets, spin–orbit splittings, satellites or widths. The structures were relaxed beforehand in our DFT code's HSE06. The runs have the one k-point (¼, ¼, ¼). The electron leaves the cell, and the hole's periodic images are removed by this study's own solution of Komsa and Pasquarello's model, with the layers' calculated optical permittivities. That leaves a lone hole at its nearest interface, with the thick layer on each side going on for ever, and with any layer of under 8.5 Å between them as it is. No layer has free carriers. The defect has the lowest form that a search found near its site, from starts that were built by rule or proposed by learned potentials. It's named as it was built, and its bonds show what it became. Only a few of the added and near atoms have a hole. Most near ones were picked for a bond to an added atom or for the largest change of their potential in our DFT code, so they aren't typical. Each charge has the spin that a search for lower electronic states found in our DFT code, and keeps it with the hole. Of the charges that stayed at the defect, those given are up to three that HSE06 has lowest as the Fermi level crosses the gap of 4H-SiC, with the one at its top, and the neutral one of a bare O vacancy. None under −4 was tried, and those over +4 only for some impurities and added protons. The defect's own images are removed by that model too, with static permittivities, and its cell is lined up with the clean stack at the far atoms. Each binding energy is calculated as a difference from the same line in a gas, and put on an absolute scale by the measured C 1s at 290.91 eV in CH₄ (as given in Huang, J. Chem. Theory Comput., 20, 7990, 2024). A shift uses no measured value. The valence edge of 4H-SiC is its bulk's, at the layer's middle in the clean stack, in each functional's own bands, and a crystal's includes spin–orbit coupling. Its distance from this cell's last filled level is our DFT code's, with r²SCAN's for PBEsol. A measurement from the Fermi level is higher by that level's height over the edge. Against measurements, this study's HSE06 values (r²SCAN's at metals) were off on average by 0.32 eV (28.4%) in 55 shifts of atoms at interfaces or defects (with the right sign in 50 of the 51 of 0.3 eV or more), 0.33 eV (12.1%) in 16 shifts between layers (with the right sign in 16 of the 16 of 0.3 eV or more) and 0.42 eV (42% of a typical shift of 1 eV) in 38 lines counted from another element's or from a metal's Fermi level. Our marks are 25% with nine right signs in ten for each of the first two groups, and 0.5 eV for the third. By those, the first misses. Without GeO₂'s values, whose miss led us to change Ge's PAW file, the first group was 0.29 eV (26.6%) off, and the first misses. 49 more measured values have no calculated one. A measured peak's assignment to a bonding is itself often inferred, and some were measured on another shell, as Ga's and Ge's 3d. As a test of the frozen core, HSE06's shifts between gas molecules were set against all-electron ΔSCF in PySCF: C 1s was, on average over 6 shifts, 0.09 eV (2%) off, mostly too large. Each value is one atom's, in one small model, and atoms of one bonding differ by a few tenths of an eV in a glass. The core is frozen but for the hole."], "members": [{"member": "a vacancy of C (built at C93), 5.6 Å into the 4H-SiC from interface 1: C108, 3.1 Å from the defect's centre, with bonds to four Si", "HSE06": 0.91, "r²SCAN": 0.88, "PBEsol": 0.82}, {"member": "a vacancy of C (built at C116), 3.7 Å into the 4H-SiC from interface 1: C136, 3.1 Å from the defect's centre, with bonds to four Si", "HSE06": 1.13, "r²SCAN": 1.09, "PBEsol": 1.01}], "agreement": {"margin": 0.1, "all methods": {"on_each_member's_sign": {"agree": 2, "disagree": 0}, "on_each_pair's_order": {"agree": 1, "disagree": 0}}, "r²SCAN against HSE06": {"on_each_member's_sign": {"agree": 2, "disagree": 0}, "on_each_pair's_order": {"agree": 1, "disagree": 0}, "mean_difference": -0.035, "mean_absolute_difference_as_percent_of_the_mean_size": 3.4, "mean_absolute_difference_in_changes_between_members_as_percent_of_their_mean_size": 4.5}, "PBEsol against HSE06": {"on_each_member's_sign": {"agree": 2, "disagree": 0}, "on_each_pair's_order": {"agree": 1, "disagree": 0}, "mean_difference": -0.105, "mean_absolute_difference_as_percent_of_the_mean_size": 10.3, "mean_absolute_difference_in_changes_between_members_as_percent_of_their_mean_size": 13.6}}}, {"quantity": "the change that the defect makes in an atom's C 1s binding energy, in eV, with the defect in charge 0", "methods_and_checks": ["XPS binding energies by ΔSCF in VASP 6.6.1, with plane waves to 420 eV and PAW potentials, in the screened hybrid HSE06, the meta-GGA r²SCAN and the GGA PBEsol, each self-consistent. A binding energy is the total energy with one core electron taken from one atom, less the ground state's, with the atoms held. The valence electrons relax about the hole. The hole is spherical and has no spin, and the other core electrons are frozen, so there are no multiplets, spin–orbit splittings, satellites or widths. The structures were relaxed beforehand in our DFT code's HSE06. The runs have the one k-point (¼, ¼, ¼). The electron leaves the cell, and the hole's periodic images are removed by this study's own solution of Komsa and Pasquarello's model, with the layers' calculated optical permittivities. That leaves a lone hole at its nearest interface, with the thick layer on each side going on for ever, and with any layer of under 8.5 Å between them as it is. No layer has free carriers. The defect has the lowest form that a search found near its site, from starts that were built by rule or proposed by learned potentials. It's named as it was built, and its bonds show what it became. Only a few of the added and near atoms have a hole. Most near ones were picked for a bond to an added atom or for the largest change of their potential in our DFT code, so they aren't typical. Each charge has the spin that a search for lower electronic states found in our DFT code, and keeps it with the hole. Of the charges that stayed at the defect, those given are up to three that HSE06 has lowest as the Fermi level crosses the gap of 4H-SiC, with the one at its top, and the neutral one of a bare O vacancy. None under −4 was tried, and those over +4 only for some impurities and added protons. The defect's own images are removed by that model too, with static permittivities, and its cell is lined up with the clean stack at the far atoms. Each binding energy is calculated as a difference from the same line in a gas, and put on an absolute scale by the measured C 1s at 290.91 eV in CH₄ (as given in Huang, J. Chem. Theory Comput., 20, 7990, 2024). A shift uses no measured value. The valence edge of 4H-SiC is its bulk's, at the layer's middle in the clean stack, in each functional's own bands, and a crystal's includes spin–orbit coupling. Its distance from this cell's last filled level is our DFT code's, with r²SCAN's for PBEsol. A measurement from the Fermi level is higher by that level's height over the edge. Against measurements, this study's HSE06 values (r²SCAN's at metals) were off on average by 0.32 eV (28.4%) in 55 shifts of atoms at interfaces or defects (with the right sign in 50 of the 51 of 0.3 eV or more), 0.33 eV (12.1%) in 16 shifts between layers (with the right sign in 16 of the 16 of 0.3 eV or more) and 0.42 eV (42% of a typical shift of 1 eV) in 38 lines counted from another element's or from a metal's Fermi level. Our marks are 25% with nine right signs in ten for each of the first two groups, and 0.5 eV for the third. By those, the first misses. Without GeO₂'s values, whose miss led us to change Ge's PAW file, the first group was 0.29 eV (26.6%) off, and the first misses. 49 more measured values have no calculated one. A measured peak's assignment to a bonding is itself often inferred, and some were measured on another shell, as Ga's and Ge's 3d. As a test of the frozen core, HSE06's shifts between gas molecules were set against all-electron ΔSCF in PySCF: C 1s was, on average over 6 shifts, 0.09 eV (2%) off, mostly too large. Each value is one atom's, in one small model, and atoms of one bonding differ by a few tenths of an eV in a glass. The core is frozen but for the hole."], "members": [{"member": "a vacancy of C (built at C93), 5.6 Å into the 4H-SiC from interface 1: C108, 3.2 Å from the defect's centre, with bonds to four Si", "HSE06": -0.21, "r²SCAN": -0.2, "PBEsol": -0.19}, {"member": "a vacancy of C (built at C116), 3.7 Å into the 4H-SiC from interface 1: C136, 3.0 Å from the defect's centre, with bonds to four Si", "HSE06": 0.21, "r²SCAN": 0.18, "PBEsol": 0.17}], "agreement": {"margin": 0.1, "all methods": {"on_each_member's_sign": {"agree": 2, "disagree": 0}, "on_each_pair's_order": {"agree": 1, "disagree": 0}}, "r²SCAN against HSE06": {"on_each_member's_sign": {"agree": 2, "disagree": 0}, "on_each_pair's_order": {"agree": 1, "disagree": 0}, "mean_difference": -0.01, "mean_absolute_difference_as_percent_of_the_mean_size": 9.5, "mean_absolute_difference_in_changes_between_members_as_percent_of_their_mean_size": 9.5}, "PBEsol against HSE06": {"on_each_member's_sign": {"agree": 2, "disagree": 0}, "on_each_pair's_order": {"agree": 1, "disagree": 0}, "mean_difference": -0.01, "mean_absolute_difference_as_percent_of_the_mean_size": 14.3, "mean_absolute_difference_in_changes_between_members_as_percent_of_their_mean_size": 14.3}}}, {"quantity": "the change that the defect makes in an atom's Si 2p binding energy, in eV, with the defect in charge 0", "methods_and_checks": ["XPS binding energies by ΔSCF in VASP 6.6.1, with plane waves to 420 eV and PAW potentials, in the screened hybrid HSE06, the meta-GGA r²SCAN and the GGA PBEsol, each self-consistent. A binding energy is the total energy with one core electron taken from one atom, less the ground state's, with the atoms held. The valence electrons relax about the hole. The hole is spherical and has no spin, and the other core electrons are frozen, so there are no multiplets, spin–orbit splittings, satellites or widths. The structures were relaxed beforehand in our DFT code's HSE06. The runs have the one k-point (¼, ¼, ¼). The electron leaves the cell, and the hole's periodic images are removed by this study's own solution of Komsa and Pasquarello's model, with the layers' calculated optical permittivities. That leaves a lone hole at its nearest interface, with the thick layer on each side going on for ever, and with any layer of under 8.5 Å between them as it is. No layer has free carriers. The defect has the lowest form that a search found near its site, from starts that were built by rule or proposed by learned potentials. It's named as it was built, and its bonds show what it became. Only a few of the added and near atoms have a hole. Most near ones were picked for a bond to an added atom or for the largest change of their potential in our DFT code, so they aren't typical. Each charge has the spin that a search for lower electronic states found in our DFT code, and keeps it with the hole. Of the charges that stayed at the defect, those given are up to three that HSE06 has lowest as the Fermi level crosses the gap of 4H-SiC, with the one at its top, and the neutral one of a bare O vacancy. None under −4 was tried, and those over +4 only for some impurities and added protons. The defect's own images are removed by that model too, with static permittivities, and its cell is lined up with the clean stack at the far atoms. Each binding energy is calculated as a difference from the same line in a gas, and put on an absolute scale by the measured Si 2p at 107.3 eV in SiH₄ (as given in Ozaki, arXiv:1607.05544, 2016). A shift uses no measured value. The valence edge of 4H-SiC is its bulk's, at the layer's middle in the clean stack, in each functional's own bands, and a crystal's includes spin–orbit coupling. Its distance from this cell's last filled level is our DFT code's, with r²SCAN's for PBEsol. A measurement from the Fermi level is higher by that level's height over the edge. Against measurements, this study's HSE06 values (r²SCAN's at metals) were off on average by 0.32 eV (28.4%) in 55 shifts of atoms at interfaces or defects (with the right sign in 50 of the 51 of 0.3 eV or more), 0.33 eV (12.1%) in 16 shifts between layers (with the right sign in 16 of the 16 of 0.3 eV or more) and 0.42 eV (42% of a typical shift of 1 eV) in 38 lines counted from another element's or from a metal's Fermi level. Our marks are 25% with nine right signs in ten for each of the first two groups, and 0.5 eV for the third. By those, the first misses. Without GeO₂'s values, whose miss led us to change Ge's PAW file, the first group was 0.29 eV (26.6%) off, and the first misses. 49 more measured values have no calculated one. A measured peak's assignment to a bonding is itself often inferred, and some were measured on another shell, as Ga's and Ge's 3d. Of the shifts in the first two groups, Si's 36 were 0.20 eV (10.8%) off. As a test of the frozen core, HSE06's shifts between gas molecules were set against all-electron ΔSCF in PySCF: Si 2p was, on average over 5 shifts, 0.26 eV (12%) too large. Each value is one atom's, in one small model, and atoms of one bonding differ by a few tenths of an eV in a glass. The core is frozen but for the hole."], "members": [{"member": "a vacancy of C (built at C93), 5.6 Å into the 4H-SiC from interface 1: Si91, 1.9 Å from the defect's centre, with bonds to three C", "HSE06": -0.54, "r²SCAN": -0.6, "PBEsol": -0.51}, {"member": "a vacancy of C (built at C116), 3.7 Å into the 4H-SiC from interface 1: Si135, 1.9 Å from the defect's centre, with bonds to three C", "HSE06": -0.61, "r²SCAN": -0.65, "PBEsol": -0.57}], "agreement": {"margin": 0.1, "all methods": {"on_each_member's_sign": {"agree": 2, "disagree": 0}, "on_each_pair's_order": {"agree": 0, "disagree": 0, "too_close_to_tell": 1}}, "r²SCAN against HSE06": {"on_each_member's_sign": {"agree": 2, "disagree": 0}, "on_each_pair's_order": {"agree": 0, "disagree": 0, "too_close_to_tell": 1}, "mean_difference": -0.05, "mean_absolute_difference_as_percent_of_the_mean_size": 8.7, "mean_absolute_difference_in_changes_between_members_as_percent_of_their_mean_size": null}, "PBEsol against HSE06": {"on_each_member's_sign": {"agree": 2, "disagree": 0}, "on_each_pair's_order": {"agree": 0, "disagree": 0, "too_close_to_tell": 1}, "mean_difference": 0.035, "mean_absolute_difference_as_percent_of_the_mean_size": 6.1, "mean_absolute_difference_in_changes_between_members_as_percent_of_their_mean_size": null}}}, {"quantity": "the change that the defect makes in an atom's Si 2p binding energy, in eV, with the defect in charge −2", "methods_and_checks": ["XPS binding energies by ΔSCF in VASP 6.6.1, with plane waves to 420 eV and PAW potentials, in the screened hybrid HSE06, the meta-GGA r²SCAN and the GGA PBEsol, each self-consistent. A binding energy is the total energy with one core electron taken from one atom, less the ground state's, with the atoms held. The valence electrons relax about the hole. The hole is spherical and has no spin, and the other core electrons are frozen, so there are no multiplets, spin–orbit splittings, satellites or widths. The structures were relaxed beforehand in our DFT code's HSE06. The runs have the one k-point (¼, ¼, ¼). The electron leaves the cell, and the hole's periodic images are removed by this study's own solution of Komsa and Pasquarello's model, with the layers' calculated optical permittivities. That leaves a lone hole at its nearest interface, with the thick layer on each side going on for ever, and with any layer of under 8.5 Å between them as it is. No layer has free carriers. The defect has the lowest form that a search found near its site, from starts that were built by rule or proposed by learned potentials. It's named as it was built, and its bonds show what it became. Only a few of the added and near atoms have a hole. Most near ones were picked for a bond to an added atom or for the largest change of their potential in our DFT code, so they aren't typical. Each charge has the spin that a search for lower electronic states found in our DFT code, and keeps it with the hole. Of the charges that stayed at the defect, those given are up to three that HSE06 has lowest as the Fermi level crosses the gap of 4H-SiC, with the one at its top, and the neutral one of a bare O vacancy. None under −4 was tried, and those over +4 only for some impurities and added protons. The defect's own images are removed by that model too, with static permittivities, and its cell is lined up with the clean stack at the far atoms. Each binding energy is calculated as a difference from the same line in a gas, and put on an absolute scale by the measured Si 2p at 107.3 eV in SiH₄ (as given in Ozaki, arXiv:1607.05544, 2016). A shift uses no measured value. The valence edge of 4H-SiC is its bulk's, at the layer's middle in the clean stack, in each functional's own bands, and a crystal's includes spin–orbit coupling. Its distance from this cell's last filled level is our DFT code's, with r²SCAN's for PBEsol. A measurement from the Fermi level is higher by that level's height over the edge. Against measurements, this study's HSE06 values (r²SCAN's at metals) were off on average by 0.32 eV (28.4%) in 55 shifts of atoms at interfaces or defects (with the right sign in 50 of the 51 of 0.3 eV or more), 0.33 eV (12.1%) in 16 shifts between layers (with the right sign in 16 of the 16 of 0.3 eV or more) and 0.42 eV (42% of a typical shift of 1 eV) in 38 lines counted from another element's or from a metal's Fermi level. Our marks are 25% with nine right signs in ten for each of the first two groups, and 0.5 eV for the third. By those, the first misses. Without GeO₂'s values, whose miss led us to change Ge's PAW file, the first group was 0.29 eV (26.6%) off, and the first misses. 49 more measured values have no calculated one. A measured peak's assignment to a bonding is itself often inferred, and some were measured on another shell, as Ga's and Ge's 3d. Of the shifts in the first two groups, Si's 36 were 0.20 eV (10.8%) off. As a test of the frozen core, HSE06's shifts between gas molecules were set against all-electron ΔSCF in PySCF: Si 2p was, on average over 5 shifts, 0.26 eV (12%) too large. Each value is one atom's, in one small model, and atoms of one bonding differ by a few tenths of an eV in a glass. The core is frozen but for the hole."], "members": [{"member": "a vacancy of C (built at C93), 5.6 Å into the 4H-SiC from interface 1: Si91, 1.9 Å from the defect's centre, with bonds to three C and one Si", "HSE06": -1.92, "r²SCAN": -1.91, "PBEsol": -1.71}, {"member": "a vacancy of C (built at C116), 3.7 Å into the 4H-SiC from interface 1: Si135, 1.9 Å from the defect's centre, with bonds to three C and one Si", "HSE06": -2.03, "r²SCAN": -2.02, "PBEsol": -1.83}], "agreement": {"margin": 0.1, "all methods": {"on_each_member's_sign": {"agree": 2, "disagree": 0}, "on_each_pair's_order": {"agree": 1, "disagree": 0}}, "r²SCAN against HSE06": {"on_each_member's_sign": {"agree": 2, "disagree": 0}, "on_each_pair's_order": {"agree": 1, "disagree": 0}, "mean_difference": 0.01, "mean_absolute_difference_as_percent_of_the_mean_size": 0.5, "mean_absolute_difference_in_changes_between_members_as_percent_of_their_mean_size": 0.0}, "PBEsol against HSE06": {"on_each_member's_sign": {"agree": 2, "disagree": 0}, "on_each_pair's_order": {"agree": 1, "disagree": 0}, "mean_difference": 0.205, "mean_absolute_difference_as_percent_of_the_mean_size": 10.4, "mean_absolute_difference_in_changes_between_members_as_percent_of_their_mean_size": 9.1}}}]}